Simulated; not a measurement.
{"formula": "Pd2Sc2O7", "space_group": "Fd-3m", "property": "Seebeck coefficient against doping and temperature", "of": {"carriers": "holes"}, "method": {"name": "Boltzmann equation at a constant relaxation time, on r²SCAN's bands with spin–orbit coupling", "program": "The DFT code and BoltzTraP2 26.3.1", "known_error": "In our only tests with gaps over 1 eV in r²SCAN, on three oxides and TiCoSb, whose gaps reach 2.2 eV, it fell short of all 14 measured coefficients, typically by a third."}, "notes": ["BoltzTraP2 interpolated the bands from 49 k-points that symmetry leaves distinct, and misses further points near the edges by about 1 meV.", "Each mass is that of one parabolic band with as many holes and the same conductivity or Seebeck coefficient.", "While one sign of carrier conducts, the coefficient depends on how the relaxation time changes with energy, and not on its length. The second set of values has scattering in proportion to the density of states, which in doped crystals missed measurements by more, nearly always falling short, and sometimes had the wrong sign.", "Doping only moves the Fermi level in the static crystal's bands, which is crude at 10²¹ per cm³. Phonon drag and polarons are left out, and whether the crystal can be so doped or so heated isn't calculated.", "The remaining notes are on the crystal's structure and ground state.", "In our tests on compounds of Rh, Ir, Pd, Pt or Au with oxygen or a halogen, the gap in r²SCAN was typically 30 to 50% narrower than HSE06's, which may itself be too wide."], "caution": "Some of these results are doubtful; see the notes after them.", "structure": {"origin_choice": 2, "cell": {"a": 9.809}, "sites": [["Pd", "16c", 0, 0, 0], ["Sc", "16d", 0.5, 0.5, 0.5], ["O", "8b", 0.375, 0.375, 0.375], ["O", "48f", 0.3468, 0.125, 0.125]], "relaxed_in": "r²SCAN", "starting_structure": "a calculated one from the Alexandria database"}, "values": {"net_doping_per_cm3": [1e+18, 1e+19, 1e+20, 1e+21], "seebeck_coefficient_microvolt_per_K": {"300 K": [740, 542, 345, 157], "600 K": [815, 616, 418, 222], "900 K": [852, 656, 457, 260]}, "seebeck_coefficient_with_scattering_by_density_of_states_microvolt_per_K": {"300 K": [682, 484, 288, 106], "600 K": [767, 569, 371, 177], "900 K": [791, 616, 418, 222]}, "conductivity_over_relaxation_time_1e18_per_ohm_m_s": {"300 K": [0.01, 0.1, 1.0, 9.4], "600 K": [0.007, 0.07, 0.7, 6.5], "900 K": [0.0051, 0.051, 0.5, 4.8]}, "undoped_seebeck_coefficient_microvolt_per_K": {"900 K": -645}, "undoped_seebeck_coefficient_with_scattering_by_density_of_states_microvolt_per_K": {"900 K": -948}, "undoped_conductivity_over_relaxation_time_1e18_per_ohm_m_s": {"900 K": 0.00046}, "undoped_carriers_of_each_sign_per_cm3": {"900 K": 1.6e+16}, "fermi_level_below_the_valence_band_top_eV": {"300 K": [-0.16, -0.1, -0.04, 0.03], "600 K": [-0.39, -0.27, -0.15, -0.02], "900 K": [-0.63, -0.45, -0.28, -0.09]}, "conductivity_mass_in_electron_masses": {"300 K": [2.7, 2.7, 2.7, 3.0], "600 K": [4.0, 4.0, 4.0, 4.4], "900 K": [5.6, 5.6, 5.6, 5.9]}, "seebeck_mass_in_electron_masses": {"300 K": [6.8, 6.8, 6.8, 6.5], "600 K": [6.0, 6.0, 6.0, 5.8], "900 K": [5.4, 5.4, 5.4, 5.3]}, "highest_power_factor_over_relaxation_time_1e10_W_per_m_K2_s": {"300 K": 23, "600 K": 32, "900 K": 32}, "doping_at_that_power_factor_per_cm3": {"300 K": 8e+20, "600 K": 1e+21, "900 K": 1e+21}, "seebeck_coefficient_at_that_power_factor_microvolt_per_K": {"300 K": 172, "600 K": 222, "900 K": 260}, "gap_of_these_bands_eV": 1.72}, "ground_state": {"method": "r²SCAN", "program": "dft", "energy_above_hull_meV_per_atom": 0, "magnetic_order": "none"}, "notes_on_the_results": {"notes": ["The bands have a gap of 1.72 eV, against a gap of 1.73 eV without spin–orbit coupling.", "Within 0.3 eV of their top, the valence bands have maxima at X (3 valleys, shared by 2 bands), at W (one valley, 0.20 eV lower) and at W (6 valleys, 0.21 eV lower). Valleys with a barrier of under 15 meV between them count as one.", "At 900 K and light doping, the undoped crystal's own electrons and holes shrink the second set's values, which then hang on the gap.", "The undoped values hang on the gap, and the coefficient above all on the assumption that electrons and holes have the same relaxation time. At 900 K they hold only for a perfect crystal, since a real one's defects can outnumber so few carriers. At 900 K the coefficient can be tens of μV/K off, since the sums count no state over 18 kT from the Fermi level. At 300 and 600 K the gap is too wide for the sums to give them.", "The highest power factor is sought among the dopings of 10¹⁷ to 10²¹ per cm³ that give the coefficient the carriers' own sign, and leave the Fermi level within 0.5 eV of the gap. At 600 and 900 K it is still rising at one of those limits."]}, "run_times": {"this_property": ["r²SCAN+SOC single point with band energies, 3 runs (22 atoms, 4×4×4 k-mesh): from 7 s (bands at 7 k-points) to 51 s (bands at 66 k-points) on 16 vCPUs, summing to 83 s.", "BoltzTraP2, band interpolation and Boltzmann transport (22 atoms, 21 bands, 49 irreducible k-points): 7 s on 4 vCPUs (Intel Xeon).", "BoltzTraP2, band interpolation and search for valleys (22 atoms, 21 bands, 49 irreducible k-points): 2 s on 4 vCPUs (Intel Xeon).", "Together these used 23 vCPU-minutes."]}}